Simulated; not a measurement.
{"formula": "In3GaN4", "space_group": "Cm", "property": "barrier to an ion's migration", "of": {"ion": "In", "charge": 3, "mechanism": "interstitial", "path": "the easiest"}, "method": {"name": "a search for hops in the learned potential PET-MAD, which gave no path to be calculated in r²SCAN", "program": "UPET 0.3.1 and ASE 3.30", "known_error": "For insulators' own interstitials we have compared only four barriers with measurements, and plain r²SCAN was 0.2 to 0.4 eV too low for F in three fluorites, and 0.06 for Ag in AgBr."}, "notes": ["The search ran in the learned potential PET-MAD, in a supercell of 64 atoms that repeats every 9.1 Å, with the crystal's lattice held. The interstitial and its saddles were then relaxed again in a cell of 320 atoms (17.8 Å), whose energies are given. The potential has no notion of charge.", "Within one search, any second potential only recalculates the energies, with no atom moved, and its figures aren't given here."], "caution": "Some of these results are doubtful; see the notes after them.", "structure": {"cell": {"a": 12.681, "b": 3.449, "c": 5.992, "beta": 117.93}, "sites": [["In", "2a", 0, 0, 0], ["In", "2a", 0.2441, 0, 0.9068], ["In", "2a", 0.4888, 0, 0.4893], ["Ga", "2a", 0.7457, 0, 0.4176], ["N", "2a", 0.1947, 0, 0.2137], ["N", "2a", 0.4337, 0, 0.0975], ["N", "2a", 0.6827, 0, 0.6624], ["N", "2a", 0.9213, 0, 0.5933]], "relaxed_in": "r²SCAN", "starting_structure": "an ordered model of a disordered alloy, made by putting other elements into a structure from the Materials Project or the Crystallography Open Database and relaxing it with the learned potential PET-OMat"}, "values": {"barrier_eV": null}, "ground_state": {"method": "r²SCAN", "program": "dft", "energy_above_hull_meV_per_atom": 47, "magnetic_order": "none"}, "notes_on_the_results": {"notes": ["No barrier is given, since in the learned potential PET-MAD the extra In takes a site of Ga and pushes that atom out, which would then move on in its place.", "The interstitial can rest in several forms. Form A is at (0.72, 0.00, 0.38), with 4 N at 2.10 to 2.34 Å and 1 Ga at 2.69 Å (1 atom of Ga has moved 2.4 Å). Form B, which is 0.51 eV higher, is a pair of In atoms 2.73 Å apart that share one In1 site. Form C, which is 0.59 eV higher, is at (0.83, 0.50, 0.66), with 6 N at 2.19 to 2.42 Å and 2 Ga at 2.53 Å. Form D, which is 0.61 eV higher, is at (0.58, 0.43, 0.43), with 4 N at 2.10 to 2.33 Å, 2 more N at 2.65 to 2.70 Å and 2 Ga at 2.79 to 2.96 Å.", "Energies are counted from the interstitial's lowest form. The interstitial's lowest hops are one from form A to form C, of 2.24 Å, with its saddle at 0.63 eV (0.88 in the smaller cell); one from form C to form D, of 2.74 Å, at 0.79 eV (1.02 in the smaller cell); one from form B to form C, in which 2 atoms move together, by 2.74 and 1.07 Å, at 0.79 eV (1.02 in the smaller cell); one from form C to form D, in which 2 atoms move together, by 2.69 and 2.03 Å, at 0.92 eV (1.17 in the smaller cell); one from form B to form C, in which 3 atoms move together, by 2.69, 2.49 and 1.07 Å, at 0.92 eV (1.17 in the smaller cell). Of 40 candidate hops, 18 were followed to a saddle, and 9 of those proved to be several hops in a row.", "As the potential relaxes them, without DFT, the hops that it followed to a saddle cross the crystal along b at 0.63 eV, which fails a check and may be far off. That figure doesn't count as a value. As the potential relaxes it, a form of the interstitial has equivalent places 0.5 Å apart, which the search counts as one. No saddle was sought for the step between them, so if the path needs that step, the barrier may be higher. Halfway along, and roughly relaxed by the potential in the smaller cell, one hop whose saddle wasn't reached lies at 0.21 eV (though its saddle is probably over 0.66). The search broke down there, so that is no result. Its band had its highest image at 40.01 eV when given up, which is no result either. Every barrier, place, length and energy here, but the perfect crystal's, comes from structures that the learned potential relaxed and DFT didn't.", "In hindsight, the atoms don't move in step in the hop whose moves are 2.69, 2.49 and 1.07 Å, though they're said to move together. At the top of its path, at least one of them has under a third of the fastest one's pace, for the length of its move.", "The remaining notes are on the crystal's structure and ground state.", "Another structure of this formula, one from the Materials Project in space group P6_3mc, lies 26 meV per atom below the crystal.", "In r²SCAN, a gap as narrow as this crystal's is often half the real one, or less."]}, "run_times": {"this_property": ["The learned potential PET-MAD, relaxations and nudged elastic bands for an interstitial's hops (65 atoms, at least 18 paths, minima and saddles relaxed again with 321 atoms): 71 min on 16 vCPUs (AMD EPYC)."]}}